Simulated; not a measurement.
{"formula": "CrCoNiRh", "space_group": "Pmmm", "property": "electric field gradients and quadrupole couplings", "method": {"name": "r²SCAN", "program": "our DFT code", "known_error": "In our tests on 74 crystals, none a known magnet or with a U, 83 quadrupole couplings lay typically 10% from the measured ones, but small ones can be far off, and in four salts with nearly degenerate d orbitals Fe's Mössbauer splittings were mostly 1.6 to 3 times too large."}, "notes": ["The gradients are for atoms at rest. Vzz is the tensor's principal value of largest size. A coupling is the size of eQVzz/h, for the isotope's tabulated quadrupole moment Q (Stone, IAEA, INDC(NDS)-0833, 2021).", "The gradient at Ni is less sure than the known error says. In our repeats of gradients over 0.3 × 10²¹ V/m² that passed our other checks, our DFT code's and VASP's sizes differed by over a quarter at 17 of 48 sites of Ni and 12 of 44 of Ir, against 4% of all others.", "The gradients are those of the magnetic state, whose order, uneven filling of the orbitals or slight distortion can give a site a gradient or an asymmetry that the structure's symmetry forbids. Where it makes a site's atoms differ, the largest is given. An NQR line leaves out the hyperfine field of that order, which would split it.", "The remaining notes are on the crystal's structure and ground state.", "r²SCAN puts the magnetic metals Cr, Fe and Co too low in energy beside many of their compounds, so one that has been made can seem unstable, most of all where that element is among its competing phases.", "r²SCAN can give a metal moments that are too large, or that the real one lacks, and can choose the wrong order."], "caution": "Some of these results are doubtful; see the notes after them.", "structure": {"cell": {"a": 3.698, "b": 3.614, "c": 3.631}, "sites": [["Cr", "1a", 0, 0, 0], ["Co", "1d", 0.5, 0, 0.5], ["Ni", "1g", 0, 0.5, 0.5], ["Rh", "1f", 0.5, 0.5, 0]], "relaxed_in": "r²SCAN", "starting_structure": "a calculated one from the Alexandria database"}, "values": {"sites": {"Cr": {"Vzz_1e21_V_per_m2": 1.46, "asymmetry": 0.22, "isotope": "53Cr", "quadrupole_coupling_size_MHz": 5.3, "highest_NQR_line_MHz": 2.67}, "Co": {"Vzz_1e21_V_per_m2": 1.91, "asymmetry": 0.32, "Vzz_axis": "along c", "isotope": "59Co", "quadrupole_coupling_size_MHz": 19.4, "highest_NQR_line_MHz": 4.11}, "Ni": {"Vzz_1e21_V_per_m2": -2.35, "asymmetry": 0.94, "isotope": "61Ni", "quadrupole_coupling_size_MHz": 9.22, "highest_NQR_line_MHz": 5.24}, "Rh": {"Vzz_1e21_V_per_m2": -3.35, "asymmetry": 0.32}}}, "ground_state": {"method": "r²SCAN", "program": "our DFT code", "energy_above_hull_meV_per_atom": 65, "magnetic_order": "ferrimagnetic"}, "notes_on_the_results": {"notes": ["By Löwdin's projections, Co's d orbitals hold 7.65 electrons, and dxy + dx²−y² − (dxz + dyz)/2 − dz² is +0.10, with z along the axis of Vzz. These counts move charge from anions to cations, so they compare only between sites with like neighbours, and to about 0.03 electron. A positive imbalance makes Vzz more positive, but uneven p orbitals, which aren't counted, often outweigh it.", "At Cr, Ni and Rh, a coarser mesh of k-points may change the gradient by up to a quarter, or by 0.04 × 10²¹ V/m² where it is small.", "Where the asymmetry is near 1, Vzz's sign and axis say little."]}, "run_times": {"this_property": ["Our DFT code, r²SCAN single point with electric field gradients, 2 runs (4 atoms, spin-polarised): 97 s (7,680 k-points) and 4.0 min (20,328 k-points) on 16 vCPUs (AMD EPYC).", "Our DFT code, r²SCAN single point (4 atoms, 4,312 k-points, spin-polarised): 83 s on 16 vCPUs (AMD EPYC).", "Together these used 1.9 vCPU-hours."]}}